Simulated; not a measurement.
{"formula": "Ba3Ga3N5", "space_group": "P-1", "property": "spin–orbit splittings at the band edges", "method": {"name": "r²SCAN with spin–orbit coupling", "program": "dft", "known_error": "In our tests on 11 semiconductors with no atom heavier than tellurium, r²SCAN's split-off energies were typically 5% under the measured ones (in Carrier and Wei, arXiv:cond-mat/0403409), while its gaps are usually too narrow, and its spin splittings have had only one test against measurement (Sakano et al., arXiv:1205.3005)."}, "notes": ["The bands, and so the gap, were made self-consistent with spin–orbit coupling, with no atom moved.", "The crystal has an inversion, which with time reversal keeps every level twofold, so no band's spins are split.", "Coordinates of k are in the reciprocal axes of the conventional cell.", "The remaining notes are on the crystal's structure and ground state.", "The gap in r²SCAN is typically 20 to 30% too narrow, by our tests."], "values": {"r²SCAN_gap_without_the_coupling_eV": 1.68, "r²SCAN_gap_with_the_coupling_eV": 1.68, "valence_top_at": "zone-boundary point k = (0, 0.5, −0.5)", "conduction_bottom_at": "Γ", "valence_spin_splitting_meV": 0, "valence_spin_splitting_coefficient_α_eV_Å": 0, "conduction_spin_splitting_meV": 0, "conduction_spin_splitting_coefficient_α_eV_Å": 0}, "structure": {"cell": {"a": 6.045, "b": 7.589, "c": 8.92, "alpha": 108.66, "beta": 101.88, "gamma": 95.68}, "sites": [["Ba", "2i", 0.1565, 0.1618, 0.211], ["Ba", "2i", 0.1702, 0.3592, 0.8756], ["Ba", "2i", 0.3155, 0.9182, 0.6095], ["Ga", "2i", 0.207, 0.466, 0.5742], ["Ga", "2i", 0.3887, 0.6137, 0.287], ["Ga", "2i", 0.4122, 0.8184, 0.9765], ["N", "2i", 0.123, 0.5503, 0.3868], ["N", "2i", 0.2755, 0.722, 0.1225], ["N", "2i", 0.2763, 0.0221, 0.9175], ["N", "2i", 0.3325, 0.2331, 0.5395], ["N", "2i", 0.4443, 0.611, 0.7782]], "relaxed_in": "r²SCAN", "starting_structure": "a guess, made by putting other elements into another crystal's structure, and relaxing or resizing it with learned potentials"}, "ground_state": {"method": "r²SCAN", "program": "dft", "energy_above_hull_meV_per_atom": 26, "magnetic_order": "none"}, "notes_on_the_results": {"notes": ["Without the coupling, the valence edge at the zone-boundary point k = (0, 0.5, −0.5) has three levels within 275 meV. With it, the second pair of levels there lies 172 meV lower than the first, and the third 276 meV lower. The closest fit to one threefold level has a split-off energy of 16 meV. That doesn't count as a value, since unrelated levels can fit so small an energy by chance.", "Without the coupling, the conduction edge isn't a threefold level that lies clear of the other bands, so it gets no split-off energy.", "The remaining notes are on the crystal's structure and ground state.", "Another structure of this formula, a measured one (COD 4001634) in space group C2/c, lies 18 meV per atom below the crystal."]}, "run_times": {"this_property": ["r²SCAN+SOC single point with band energies (22 atoms, 30 k-points, with a search for the band edges over many further k-points): 22 s on 16 vCPUs (AMD EPYC)."]}}